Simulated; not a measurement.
{"material": "amorphous Al₇₈P₂₂ oxide", "family": "silicate glasses and oxynitrides", "design": {"base": "Al", "second": "P", "second_percent": 22, "third": null, "third_percent": 0, "fourth": null, "fourth_percent": 0, "nitrogen": 0}, "nominal_atomic_percent": {"Al": 28.68, "O": 63.24, "P": 8.09}, "method": "One cell of this glass, which learned potentials quenched from the melt and DFT then relaxed. One cell's values scatter about the glass's. Springs kept the hot anions from pairing. So fast a quench leaves more disorder than a real glass has, and the composition may really crystallise or unmix. VASP then calculated the cells in r²SCAN+rVV10 at one k-point, without spin. A cell counts as relaxed if no force is over 0.15 eV/Å. A learned potential proposes how the ions follow a strain or a field, and directions in which it slides are pinned. That can leave one cell's modulus a fifth too high. The moduli are Voigt's averages, an upper bound. Neighbours are counted within 1.32 times the cation's usual distance to its three nearest anions, and their means are over the cations. The mean bond length averages each kind of bond's median. The formation energy is from the elements' crystals and molecules, whose runs had their own cutoff and k-meshes, with no correction. The electrons' responses are plain r²SCAN's. The spectrum is of independent electrons on a finer mesh, with the empty bands raised by HSE06's shift. Tauc's line is fitted where α is 30,000 to 200,000 per cm, and no gap is given where it ends well below the cells' lowest transitions. The index is at 633 nm, from ε∞ in a finite field, with that spectrum's dispersion.", "check_against_measurements": {"summary": "Against measurements on dense films and bulk glasses of oxides and oxynitrides, this method's mean error, and its root-mean-square error in a change, were: density 1% low and 5% (45 cases); Young's modulus 18% low and 21% (29 cases); index 1% high and 3% (34 cases); dielectric constant κ 3% low and 37% (76 cases); Tauc gap 13% low and 23% (31 cases, and 1 with no value). Over amorphous materials of all sorts, they were 1% high and 2% for 50 bond lengths, and 1% high and 13% for 53 coordination numbers. No formation energy or thermal conductivity was compared.", "properties": {"density": {"bar": "met", "least_change_taken_as_resolved": "12%"}, "Young's modulus": {"bar": "missed, with an error in a change of 21% (23% among films), against a bar of 11% and 64% for predicting no change", "least_change_taken_as_resolved": "26%"}, "refractive index": {"bar": "missed, with an error in a change of 4.1% among films, against a bar of 3.5% and 19% for predicting no change", "least_change_taken_as_resolved": "7%"}, "dielectric constant κ": {"bar": "missed, with an error in a change of 37% (45% among films), against a bar of 15% and 90% for predicting no change", "least_change_taken_as_resolved": "45%"}, "Tauc gap": {"bar": "missed, with an error in a change of 23%, against a bar of 9% and 39% for predicting no change", "least_change_taken_as_resolved": "26%"}, "mean bond length": {"bar": "missed, with an error in a change of 2.7% among films, against a bar of 2% and 22% for predicting no change", "least_change_taken_as_resolved": "4%"}, "mean coordination number": {"bar": "missed, with an error in a change of 13% (15% among films), against a bar of 10% and 69% for predicting no change", "least_change_taken_as_resolved": "17%"}}}, "atoms_in_the_cell": {"Al": 28, "O": 62, "P": 8}, "density_g_per_cm3": 2.932, "youngs_modulus_gpa": 122.34, "mean_coordination": 4.389, "mean_bond_length_angstrom": 1.746, "formation_energy_ev_per_atom": -3.03, "static_dielectric_constant": 6.431, "refractive_index": 1.606, "tauc_gap_ev": 6.474, "bulk_modulus_gpa": 79.064, "shear_modulus_gpa": 49.247, "electronic_dielectric_constant": 2.548, "hse06_gap_between_levels_at_gamma_ev": 6.116, "failures": [], "structure_from_the_learned_potential": {"cubic_cell_side_angstrom": 10.422, "positions_angstrom": {"Al": [[5.397, 4.463, 6.503], [9.75, 2.379, 1.608], [4.404, 2.747, 2.173], [1.784, 1.013, 3.004], [9.879, 9.232, 6.945], [7.813, 3.057, 5.36], [8.42, 0.33, 9.045], [4.765, 0.155, 1.637], [3.455, 6.026, 4.241], [7.141, 8.976, 6.644], [7.123, 1.271, 2.582], [8.976, 9.694, 0.97], [6.119, 5.711, 4.176], [9.793, 7.432, 2.298], [0.084, 2.228, 7.125], [6.936, 8.588, 3.283], [2.007, 8.917, 1.241], [1.72, 0.027, 5.775], [0.89, 0.972, 10.365], [0.896, 4.324, 9.723], [0.075, 3.534, 4.35], [5.421, 0.695, 8.843], [6.207, 8.687, 10.417], [4.889, 10.024, 5.884], [1.135, 8.231, 4.188], [4.519, 7.407, 1.759], [2.533, 7.801, 6.543], [8.853, 6.839, 5.157]], "O": [[1.134, 4.482, 5.419], [6.796, 4.799, 2.751], [9.895, 0.09, 9.968], [5.721, 10.098, 7.448], [1.356, 4.756, 0.989], [0.269, 2.624, 0.113], [6.18, 7.918, 1.575], [1.634, 6.234, 7.094], [9.105, 4.496, 3.774], [8.684, 0.957, 1.685], [0.388, 6.105, 9.578], [8.325, 9.998, 7.529], [3.974, 7.475, 7.526], [5.139, 10.159, 10.303], [8.85, 6.016, 1.827], [9.614, 5.766, 6.374], [3.218, 9.637, 6.264], [7.681, 9.527, 10.163], [7.752, 4.061, 9.095], [9.591, 2.796, 5.691], [3.232, 6.438, 1.035], [2.426, 5.165, 3.108], [0.505, 2.393, 3.012], [2.452, 1.779, 4.844], [8.537, 3.59, 1.53], [0.253, 0.482, 6.68], [1.656, 8.321, 10.025], [3.404, 1.263, 2.241], [7.494, 2.055, 4.036], [7.039, 2.722, 7.009], [7.008, 1.547, 9.184], [6.511, 7.442, 7.322], [10.15, 7.127, 4.046], [2.502, 3.586, 9.281], [3.704, 9.015, 1.736], [7.358, 6.982, 4.165], [1.222, 0.139, 1.462], [6.851, 4.56, 5.424], [6.213, 10.15, 2.662], [1.413, 10.056, 4.056], [5.291, 5.375, 8.007], [5.756, 1.866, 1.591], [4.79, 6.547, 3.216], [1.123, 7.968, 2.377], [8.69, 8.361, 5.941], [4.294, 3.24, 3.847], [4.308, 2.001, 8.504], [4.143, 3.197, 6.266], [10.189, 8.223, 8.41], [9.11, 2.026, 8.291], [2.61, 7.408, 4.788], [3.766, 4.061, 1.282], [4.674, 5.601, 5.379], [9.801, 8.009, 0.47], [0.965, 8.653, 6.079], [6.195, 9.138, 5.08], [1.935, 2.081, 7.401], [0.373, 4.117, 7.824], [8.612, 8.807, 2.501], [4.828, 1.131, 5.045], [5.433, 7.38, 9.54], [2.397, 1.034, 9.562]], "P": [[8.281, 4.766, 2.452], [0.312, 7.618, 9.679], [2.803, 2.23, 8.661], [0.586, 5.221, 6.687], [7.708, 2.783, 8.405], [5.284, 6.911, 8.073], [2.69, 5.108, 1.591], [3.914, 2.345, 5.033]]}}, "structure_relaxed_by_dft": {"cubic_cell_side_angstrom": 10.416, "positions_angstrom": {"Al": [[5.411, 4.444, 6.504], [9.746, 2.375, 1.6], [4.409, 2.743, 2.169], [1.785, 1.017, 3.009], [9.872, 9.228, 6.942], [7.817, 3.056, 5.357], [8.416, 0.336, 9.039], [4.768, 0.152, 1.64], [3.451, 6.011, 4.248], [7.139, 8.971, 6.635], [7.123, 1.269, 2.581], [8.968, 9.684, 0.968], [6.114, 5.702, 4.168], [9.789, 7.425, 2.296], [0.088, 2.229, 7.123], [6.932, 8.583, 3.284], [2.006, 8.916, 1.243], [1.716, 0.019, 5.771], [0.891, 0.97, 10.354], [0.889, 4.329, 9.717], [0.082, 3.533, 4.344], [5.411, 0.701, 8.839], [6.199, 8.683, 10.409], [4.884, 10.016, 5.88], [1.132, 8.22, 4.186], [4.515, 7.395, 1.758], [2.529, 7.795, 6.542], [8.842, 6.833, 5.154]], "O": [[1.131, 4.483, 5.42], [6.796, 4.802, 2.741], [9.889, 0.09, 9.96], [5.715, 10.096, 7.444], [1.348, 4.758, 0.988], [0.272, 2.626, 0.104], [6.174, 7.909, 1.571], [1.618, 6.24, 7.092], [9.098, 4.483, 3.772], [8.683, 0.951, 1.688], [0.388, 6.107, 9.568], [8.316, 9.992, 7.525], [3.964, 7.45, 7.523], [5.132, 10.157, 10.3], [8.861, 6.002, 1.826], [9.601, 5.76, 6.37], [3.214, 9.629, 6.263], [7.671, 9.531, 10.16], [7.758, 4.057, 9.116], [9.591, 2.796, 5.687], [3.231, 6.428, 1.036], [2.418, 5.163, 3.107], [0.507, 2.394, 3.004], [2.443, 1.781, 4.843], [8.533, 3.58, 1.532], [0.257, 0.48, 6.684], [1.651, 8.316, 10.026], [3.411, 1.255, 2.255], [7.489, 2.046, 4.04], [7.034, 2.753, 7.014], [7.0, 1.549, 9.171], [6.494, 7.436, 7.293], [10.14, 7.119, 4.045], [2.505, 3.605, 9.272], [3.703, 9.006, 1.738], [7.351, 6.978, 4.161], [1.231, 0.144, 1.458], [6.854, 4.554, 5.409], [6.215, 10.144, 2.661], [1.414, 10.047, 4.049], [5.305, 5.367, 8.001], [5.762, 1.865, 1.587], [4.781, 6.532, 3.214], [1.122, 7.965, 2.376], [8.688, 8.356, 5.935], [4.286, 3.234, 3.842], [4.304, 2.013, 8.502], [4.147, 3.184, 6.262], [10.189, 8.225, 8.405], [9.101, 2.025, 8.279], [2.607, 7.396, 4.788], [3.745, 4.046, 1.285], [4.674, 5.578, 5.377], [9.792, 8.006, 0.47], [0.96, 8.649, 6.068], [6.19, 9.133, 5.074], [1.933, 2.094, 7.406], [0.37, 4.121, 7.82], [8.609, 8.8, 2.502], [4.813, 1.121, 5.036], [5.436, 7.384, 9.519], [2.4, 1.053, 9.562]], "P": [[8.28, 4.758, 2.448], [0.308, 7.617, 9.672], [2.803, 2.25, 8.66], [0.58, 5.221, 6.686], [7.706, 2.79, 8.411], [5.283, 6.901, 8.061], [2.681, 5.102, 1.591], [3.909, 2.339, 5.027]]}}, "run_times": ["melt and quench on the learned potential PET-MAD-S 1.6 (with VASP's single points, to correct its pressure), 6 runs (98 to 103 atoms): 4,398 to 6,075 s each on 4 vCPUs (AMD EPYC, Intel Xeon).", "r²SCAN+rVV10 relaxation in VASP, 6 runs (98 to 103 atoms): 213 to 410 s each on 16 vCPUs (AMD EPYC, Intel Xeon).", "r²SCAN response to a field in VASP, 4 runs (98 atoms): 387 to 939 s each on 16 vCPUs (AMD EPYC, Intel Xeon).", "r²SCAN+rVV10 force constants in VASP, 4 runs (98 atoms): 372 to 569 s each on 16 vCPUs (AMD EPYC).", "r²SCAN+rVV10 elastic constants in VASP, 6 runs (98 to 103 atoms): 604 to 1,687 s each on 16 vCPUs (AMD EPYC, Intel Xeon).", "HSE06 levels in VASP, 4 runs (98 atoms): 120 to 176 s each on 16 vCPUs (AMD EPYC, Intel Xeon).", "r²SCAN optical spectrum in VASP, 4 runs (98 atoms): 481 to 1,024 s each on 16 vCPUs (AMD EPYC)."]}